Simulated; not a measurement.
{"material": "amorphous SiO₂/largely crystalline HfO₂ with an oxide layer of 75% Li and 25% Ca", "family": "dipole layers between amorphous silica and largely crystalline hafnia", "design": {"dopant": "Li", "codopant": "Ca", "share": 25}, "added_cations_1e14_per_cm2": {"Ca": 1.81, "Li": 5.44}, "method": "Learned potentials made this structure. NEP89 quenched the two films, and PET-MAD relaxed them, and then, with every mass set to 25 u, melted the middle of the stack at 5000 K, held it at 3200 K for 4.5 ps, cooled it to 1400 K in 9 ps and then to 100 K, and relaxed it. r²SCAN at 500 eV (PAW, Γ point, dipole correction) then relaxed it for up to 12 steps, towards 0.12 eV/Å. Atoms tagged 0 stayed where the potentials put them, and those tagged 2 moved as one body. The undoped stacks' and crystalline oxides' values were calculated beforehand in the DFT code, with the same PAW files. A threshold shift is the vacuum step of a blank, which is the same stack with a layer of HfO₂, less this stack's.", "check_against_measurements": "This method missed its check: for six elements, differences between mean shifts were 0.32 V off, where 0.25 was allowed and predicting no change gives 0.44. That supports a large change's direction, and not its size. The other quantities are unchecked. No measured shift was compared for Ca. No measured shift was compared for Li.", "limits": "There is no silicon channel, gate metal or fixed charge, and the layer was put at the interface by hand. The potentials have no explicit long-range electrostatics. PET-MAD's energies favour large dipoles more than r²SCAN's do, so it probably exaggerates differences between layers. The slab's free faces can set its gap. The melt's height is fixed by an assumed volume for each oxide, which the added thickness mostly repeats.", "note": "This is one small glass. Its step scatters from glass to glass by 0.6 to 1.2 V, depending on the layer, so only the mean of many is a prediction. A state's shares are as the DFT code divides it among the atoms, and another division would give other shares.", "zero_of_the_shifts": "The blank only adds HfO₂ to HfO₂, which should shift nothing, yet its vacuum step lies 0.26 ± 0.05 V from that of the stack with no layer, for an unknown cause. So the zero of these shifts is unsure by about that much, and those from the blank were mostly more negative than the measured ones.", "threshold_shift_of_all_cells_V": {"mean": -0.872, "standard_error": 0.086, "cells": 127, "mean_from_the_stack_with_no_layer": -0.613}, "r2SCAN": {"vacuum_step_hafnia_less_silica_eV": 0.189, "slab_gap_eV": 3.845, "highest_filled_state_shares": {"O": 0.94, "Si": 0.0, "Hf": 0.04, "Li": 0.01, "Ca": 0.01}, "lowest_empty_state_shares": {"O": 0.69, "Si": 0.21, "Hf": 0.01, "Li": 0.08, "Ca": 0.01}, "threshold_shift_V": -1.966, "largest_force_left_eV_per_angstrom": 0.118, "dopants": {"Ca": {"effective_coordination_number": 3.99, "oxygen_bond_angstrom": 2.335, "share_of_its_oxygens_on_Si": 0.43, "share_of_its_oxygens_on_Hf": 0.71}, "Li": {"effective_coordination_number": 3.02, "oxygen_bond_angstrom": 1.929, "share_of_its_oxygens_on_Si": 0.56, "share_of_its_oxygens_on_Hf": 0.62}}, "Si_O_Si_bridges": 44, "oxygens_on_one_Si": 8, "O_O_bonds": 0}, "structure_from_the_learned_potentials": {"cell_angstrom": [10.5, 10.5, 28.0], "elements": "O O Si O Si Si Si O O O O Si O O O O O O O Si O Si O Si O Si Si O O Si O Si O O O O O Si O O Si O Si Si O O Si O O O O Si Si O O O Si O Si O O O O O O O O Si O Si Si O O O O O Hf O O Hf Hf Hf O O Hf O O O O O Hf O O Hf Hf Hf Hf O O O O O Hf O Hf O O O Hf O O O O O O O Hf Hf Hf Hf Hf O Hf Hf O O O O O O Hf O O Hf O O O Hf O O Hf O O O Li Li O O O Li O Ca O Ca Li Li Li", "tags": "1010111001001001011010101001001001000011101110100000010011100111011000101121211111112112222112121211112112212112222211111121211111112111122111111111111111111", "positions_angstrom": [[3.54, 1.522, 9.968], [4.858, 1.587, 7.554], [4.968, 6.934, 9.497], [4.294, 5.002, 6.632], [0.347, 9.759, 12.859], [2.648, 2.27, 11.129], [3.258, 0.124, 13.089], [9.667, 4.363, 6.037], [8.791, 8.791, 8.18], [1.106, 1.9, 10.792], [9.619, 6.216, 7.7], [8.195, 3.984, 6.657], [4.287, 5.716, 10.312], [8.882, 0.385, 5.085], [7.023, 5.058, 6.301], [8.912, 4.993, 10.36], [2.601, 3.229, 5.821], [4.15, 0.261, 14.372], [6.656, 3.418, 10.417], [2.325, 1.642, 5.922], [2.478, 6.384, 11.672], [7.65, 1.052, 5.931], [3.321, 1.643, 12.442], [9.894, 7.629, 8.436], [5.5, 8.178, 10.378], [5.708, 5.776, 6.889], [1.197, 8.036, 6.161], [10.227, 5.678, 14.951], [0.794, 8.129, 7.758], [0.125, 5.529, 6.606], [5.359, 5.201, 12.461], [8.999, 10.402, 8.186], [2.305, 1.253, 7.525], [6.648, 9.462, 15.422], [0.942, 1.291, 5.179], [7.701, 0.554, 7.483], [5.988, 5.991, 8.477], [3.509, 1.893, 8.431], [9.077, 2.557, 10.694], [0.878, 8.643, 11.788], [3.67, 5.202, 12.077], [0.524, 9.231, 5.308], [6.472, 6.384, 12.919], [5.426, 9.019, 11.858], [9.867, 9.131, 13.973], [8.339, 3.732, 8.254], [1.234, 7.164, 12.398], [3.242, 3.494, 8.441], [4.696, 9.592, 6.997], [5.389, 7.23, 6.227], [7.774, 2.646, 5.878], [4.857, 0.524, 6.296], [4.173, 8.086, 6.905], [7.705, 6.694, 11.844], [3.883, 7.493, 8.399], [3.593, 0.827, 5.312], [8.14, 3.644, 9.907], [3.53, 9.751, 16.674], [9.134, 6.357, 11.136], [1.544, 5.079, 7.266], [6.196, 0.616, 5.398], [9.943, 0.454, 12.18], [2.997, 3.86, 11.218], [9.754, 7.384, 10.021], [0.556, 6.672, 5.54], [9.536, 0.323, 9.643], [3.185, 4.866, 13.624], [10.387, 0.167, 5.665], [2.803, 8.039, 6.044], [2.924, 4.26, 7.036], [10.056, 1.318, 10.804], [10.269, 0.291, 7.276], [5.02, 2.764, 19.685], [8.573, 1.009, 20.072], [6.117, 4.5, 21.091], [8.373, 1.213, 16.432], [1.842, 6.246, 22.068], [5.018, 6.228, 19.7], [10.246, 9.635, 18.485], [1.815, 6.26, 18.085], [10.338, 7.519, 15.253], [3.95, 4.604, 15.582], [4.932, 2.81, 14.998], [8.515, 7.946, 20.126], [9.527, 0.998, 21.846], [5.609, 4.524, 16.787], [7.626, 9.672, 18.435], [6.115, 1.0, 21.098], [8.313, 2.748, 22.192], [3.172, 7.998, 22.029], [7.005, 6.252, 20.473], [3.834, 9.477, 12.08], [1.615, 7.364, 13.947], [1.842, 9.744, 22.071], [4.081, 7.963, 20.174], [7.006, 2.749, 20.473], [1.851, 2.668, 18.155], [8.311, 6.242, 22.188], [7.602, 6.195, 18.423], [0.879, 0.944, 17.38], [8.575, 7.584, 16.336], [0.816, 8.009, 16.949], [9.529, 4.498, 21.833], [2.704, 2.91, 16.327], [6.864, 2.737, 16.143], [3.168, 0.996, 22.019], [0.09, 2.74, 21.129], [5.538, 7.736, 12.914], [7.005, 9.75, 20.476], [8.487, 4.515, 20.154], [2.543, 6.295, 20.216], [8.311, 9.744, 22.199], [0.09, 6.246, 21.132], [0.089, 9.744, 21.141], [6.115, 8.0, 21.1], [0.802, 4.493, 22.906], [4.07, 4.504, 20.196], [4.106, 1.017, 20.196], [3.897, 1.26, 16.094], [8.882, 4.492, 18.14], [6.585, 6.293, 16.361], [10.301, 6.086, 18.343], [9.527, 7.998, 21.841], [9.219, 7.934, 18.186], [3.17, 4.5, 22.018], [4.753, 6.472, 15.366], [2.343, 5.69, 16.282], [2.534, 9.785, 20.107], [6.402, 10.228, 12.152], [7.611, 2.834, 18.444], [6.032, 9.653, 17.157], [5.07, 9.756, 19.531], [0.802, 0.998, 22.915], [9.361, 1.03, 18.076], [2.966, 7.894, 18.377], [5.63, 1.238, 17.011], [10.344, 3.044, 18.229], [1.841, 2.745, 22.066], [0.801, 7.992, 22.913], [5.672, 7.737, 17.437], [1.942, 9.759, 18.022], [2.784, 4.49, 18.515], [8.069, 4.457, 16.329], [2.52, 2.635, 20.191], [3.835, 7.466, 14.091], [3.959, 7.752, 16.676], [7.422, 2.42, 14.244], [3.181, 1.086, 18.297], [1.693, 10.424, 13.458], [1.491, 5.413, 14.57], [7.165, 5.997, 14.301], [5.863, 2.52, 12.751], [10.372, 6.262, 12.192], [7.92, 0.114, 14.129], [2.429, 5.358, 9.895], [8.692, 4.793, 14.6], [5.347, 4.305, 9.599]]}, "structure_after_r2SCAN": {"cell_angstrom": [10.5, 10.5, 28.0], "elements": "O O Si O Si Si Si O O O O Si O O O O O O O Si O Si O Si O Si Si O O Si O Si O O O O O Si O O Si O Si Si O O Si O O O O Si Si O O O Si O Si O O O O O O O O Si O Si Si O O O O O Hf O O Hf Hf Hf O O Hf O O O O O Hf O O Hf Hf Hf Hf O O O O O Hf O Hf O O O Hf O O O O O O O Hf Hf Hf Hf Hf O Hf Hf O O O O O O Hf O O Hf O O O Hf O O Hf O O O Li Li O O O Li O Ca O Ca Li Li Li", "tags": "1010111001001001011010101001001001000011101110100000010011100111011000101121211111112112222112121211112112212112222211111121211111112111122111111111111111111", "positions_angstrom": [[3.584, 1.432, 9.937], [4.858, 1.587, 7.554], [4.937, 6.878, 9.49], [4.294, 5.002, 6.632], [0.387, 9.599, 12.872], [2.71, 2.108, 11.149], [3.273, -0.092, 13.081], [9.667, 4.363, 6.037], [8.791, 8.791, 8.18], [1.175, 1.747, 10.807], [9.619, 6.216, 7.7], [8.195, 3.984, 6.657], [4.242, 5.663, 10.253], [8.882, 0.385, 5.085], [7.023, 5.058, 6.301], [8.989, 4.929, 10.352], [2.601, 3.229, 5.821], [4.218, -0.016, 14.328], [6.754, 3.292, 10.436], [2.325, 1.642, 5.922], [2.454, 6.137, 11.752], [7.65, 1.052, 5.931], [3.376, 1.426, 12.432], [9.894, 7.629, 8.436], [5.534, 8.089, 10.378], [5.708, 5.776, 6.889], [1.197, 8.036, 6.161], [10.3, 5.403, 14.928], [0.794, 8.129, 7.758], [0.125, 5.529, 6.606], [5.31, 5.125, 12.424], [8.999, 10.402, 8.186], [2.305, 1.253, 7.525], [6.654, 9.016, 15.422], [0.942, 1.291, 5.179], [7.701, 0.554, 7.483], [5.988, 5.991, 8.477], [3.509, 1.893, 8.431], [9.212, 2.507, 10.673], [0.976, 8.497, 11.814], [3.647, 4.997, 12.176], [0.524, 9.231, 5.308], [6.471, 6.238, 12.912], [5.425, 8.874, 11.861], [9.92, 8.926, 13.97], [8.339, 3.732, 8.254], [1.261, 7.008, 12.448], [3.242, 3.494, 8.441], [4.696, 9.592, 6.997], [5.389, 7.23, 6.227], [7.774, 2.646, 5.878], [4.857, 0.524, 6.296], [4.173, 8.086, 6.905], [7.67, 6.581, 11.794], [3.883, 7.493, 8.399], [3.593, 0.827, 5.312], [8.219, 3.574, 9.919], [3.501, 9.373, 16.59], [9.13, 6.305, 11.128], [1.544, 5.079, 7.266], [6.196, 0.616, 5.398], [10.003, 0.296, 12.165], [3.081, 3.689, 11.224], [9.737, 7.355, 10.019], [0.556, 6.672, 5.54], [9.545, 0.266, 9.646], [3.182, 4.53, 13.667], [10.387, 0.167, 5.665], [2.803, 8.039, 6.044], [2.924, 4.26, 7.036], [10.113, 1.212, 10.825], [10.269, 0.291, 7.276], [5.042, 2.369, 19.659], [8.581, 0.619, 20.049], [6.13, 4.104, 21.073], [8.4, 0.804, 16.422], [1.855, 5.85, 22.049], [5.032, 5.831, 19.688], [10.263, 9.288, 18.484], [1.826, 5.886, 18.11], [10.35, 7.238, 15.242], [4.0, 4.264, 15.598], [4.973, 2.467, 15.022], [8.533, 7.554, 20.11], [9.54, 0.602, 21.827], [5.664, 4.2, 16.772], [7.629, 9.247, 18.417], [6.128, 0.604, 21.08], [8.326, 2.352, 22.174], [3.184, 7.602, 22.011], [7.018, 5.856, 20.454], [3.814, 9.285, 12.034], [1.662, 7.179, 13.993], [1.855, 9.348, 22.053], [4.099, 7.57, 20.164], [7.018, 2.353, 20.455], [1.869, 2.295, 18.148], [8.324, 5.846, 22.17], [7.62, 5.828, 18.394], [0.898, 0.586, 17.36], [8.594, 7.245, 16.318], [0.804, 7.652, 16.954], [9.542, 4.102, 21.814], [2.74, 2.565, 16.337], [6.879, 2.389, 16.151], [3.18, 0.6, 22.0], [0.103, 2.344, 21.111], [5.58, 7.625, 12.94], [7.018, 9.354, 20.458], [8.494, 4.12, 20.129], [2.565, 5.912, 20.203], [8.323, 9.348, 22.18], [0.102, 5.849, 21.114], [0.102, 9.348, 21.122], [6.127, 7.604, 21.081], [0.815, 4.097, 22.887], [4.088, 4.108, 20.189], [4.117, 0.622, 20.182], [3.909, 0.9, 16.107], [8.9, 4.137, 18.118], [6.626, 5.98, 16.327], [10.311, 5.708, 18.321], [9.54, 7.602, 21.823], [9.232, 7.586, 18.175], [3.182, 4.104, 21.999], [4.813, 6.128, 15.302], [2.441, 5.397, 16.315], [2.549, 9.413, 20.09], [6.35, 10.132, 12.155], [7.64, 2.446, 18.397], [6.026, 9.253, 17.153], [5.086, 9.365, 19.504], [0.814, 0.602, 22.896], [9.389, 0.694, 18.063], [2.967, 7.532, 18.371], [5.654, 0.838, 16.985], [10.358, 2.684, 18.206], [1.854, 2.349, 22.047], [0.814, 7.596, 22.894], [5.65, 7.346, 17.442], [1.943, 9.383, 18.006], [2.79, 4.11, 18.515], [8.123, 4.099, 16.282], [2.543, 2.234, 20.174], [3.95, 7.404, 14.217], [3.93, 7.315, 16.701], [7.449, 2.015, 14.281], [3.202, 0.701, 18.259], [1.717, 10.278, 13.5], [1.575, 5.16, 14.624], [7.223, 5.767, 14.238], [5.901, 1.94, 12.803], [10.332, 6.226, 12.223], [7.979, -0.22, 14.288], [2.489, 5.104, 9.933], [8.751, 4.508, 14.575], [5.471, 4.331, 9.817]]}, "run_times": ["melt and quench of 2 cells with the learned potential PET-MAD, 64 runs (157 atoms): 1,968 to 5,883 s each on 4 vCPUs (AMD EPYC, Intel Xeon).", "r²SCAN relaxation, 127 runs (157 atoms): 94 to 970 s each on 16 vCPUs (AMD EPYC, Intel Xeon).", "HSE06 single point, 4 runs (157 atoms): 369 to 795 s each on 16 vCPUs (AMD EPYC, Intel Xeon)."]}